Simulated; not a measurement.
{"material": "amorphous Si₆₆B₃₄ at 2.258 g/cm³", "nominal_atomic_percent": {"B": 34.0, "Si": 66.0}, "how_its_cells_were_made": "Learned potentials (NEPs) cooled 6 melts of about 100 atoms (starting temperature 2300 to 2500 K) at 5 to 88 K/ps, at the stated density. Of several coolings of each, the amorphous one of lowest energy was annealed by the learned potential PET-MAD. The amorphous ones were 6 from NEP89. VASP, in r²SCAN+rVV10 without spin, then relaxed each glass's atoms at 0 K. Springs hindered gas molecules from forming while it was hot. The density is an input. So fast a quench leaves far more dangling bonds than a real film has, and the composition may really crystallise or unmix.", "cell": "Number 4 of 6. One cell's values scatter about the glass's.", "atoms_in_the_cell": {"B": 34, "Si": 66}, "structure": {"method": "A learned potential's quench, last relaxed in r²SCAN+rVV10 by our DFT code.", "cubic_cell_side_angstrom": 11.777, "positions_angstrom": {"B": [[1.73, 2.36, 11.48], [8.97, 2.46, 10.67], [9.72, 2.49, 0.5], [7.87, 7.58, 8.02], [7.28, 8.96, 6.9], [1.86, 0.99, 3.67], [10.13, 5.14, 10.64], [7.92, 2.68, 0.31], [8.15, 5.25, 10.57], [10.08, 10.66, 1.94], [4.66, 7.34, 10.3], [7.61, 3.58, 10.61], [11.38, 11.74, 7.81], [8.05, 8.37, 9.75], [2.61, 0.54, 2.28], [9.13, 3.97, 9.77], [11.38, 0.57, 9.37], [8.85, 10.0, 0.9], [7.18, 10.49, 7.95], [5.8, 10.47, 9.17], [10.46, 3.35, 10.77], [3.9, 0.4, 1.27], [3.37, 2.45, 11.11], [7.57, 9.0, 5.19], [11.72, 0.96, 6.4], [7.4, 4.54, 0.3], [2.3, 9.65, 5.6], [1.02, 10.56, 4.74], [7.46, 10.05, 9.62], [4.17, 3.7, 9.89], [4.69, 1.65, 0.42], [8.42, 9.28, 8.26], [0.73, 0.47, 4.83], [4.74, 1.92, 10.36]], "Si": [[2.24, 3.73, 5.02], [10.79, 7.47, 6.38], [6.08, 3.11, 9.46], [1.98, 1.58, 6.01], [0.1, 5.81, 9.67], [9.15, 3.89, 7.75], [4.17, 10.6, 5.71], [6.15, 7.29, 2.1], [4.6, 8.87, 2.92], [5.3, 9.61, 7.48], [1.83, 5.8, 11.43], [0.81, 7.73, 2.96], [1.42, 7.87, 0.58], [6.87, 9.29, 1.0], [0.6, 11.08, 10.58], [9.83, 0.12, 5.92], [2.66, 10.39, 9.62], [3.43, 8.86, 11.31], [11.75, 1.97, 3.47], [8.2, 3.45, 3.98], [4.17, 5.45, 11.04], [11.34, 9.74, 3.46], [11.1, 6.25, 4.24], [4.12, 4.54, 6.1], [11.74, 4.04, 4.8], [8.1, 11.21, 11.18], [2.91, 8.1, 4.4], [6.09, 8.89, 10.6], [8.7, 3.88, 1.77], [8.74, 5.69, 4.71], [6.06, 2.4, 3.72], [3.72, 7.15, 8.5], [9.63, 9.49, 5.19], [4.41, 0.22, 9.26], [0.91, 4.06, 8.37], [11.19, 3.03, 6.83], [9.38, 0.74, 9.7], [9.33, 8.48, 11.42], [6.95, 0.34, 2.97], [1.35, 3.91, 0.93], [5.35, 2.56, 5.94], [2.26, 8.97, 7.67], [10.82, 4.31, 0.75], [7.06, 7.22, 4.23], [10.39, 9.78, 7.67], [6.83, 6.67, 9.66], [10.59, 0.93, 1.62], [2.49, 3.01, 2.83], [1.24, 0.64, 0.69], [4.02, 0.83, 6.94], [8.15, 0.48, 7.62], [5.82, 7.32, 7.33], [11.6, 8.85, 10.87], [8.98, 6.14, 7.04], [4.56, 10.25, 1.09], [5.61, 5.17, 1.11], [6.12, 10.2, 4.25], [9.08, 1.15, 3.84], [9.09, 6.1, 0.46], [6.7, 1.06, 0.62], [0.34, 2.43, 10.0], [4.69, 3.1, 1.9], [3.24, 4.65, 8.3], [7.15, 2.61, 7.42], [0.23, 8.02, 8.49], [4.95, 6.58, 5.26]]}}, "density": {"method": "It's an input.", "g_per_cm3": 2.26}, "pressure": {"method": "The static pressure at that density, in r²SCAN+rVV10 by our DFT code.", "known_error": "It was within 1.5 GPa of VASP's in 19 films. It depends on the quench, and isn't a prediction of a deposited film's stress.", "gpa": -4.6}, "thermal_conductivity": {"method": "Calculated by the harmonic theory of Allen and Feldman, in r²SCAN+rVV10 without spin, by our plane-wave PAW DFT code. That relaxed the cell's atoms again at its volume, to 0.003 eV/Å, and found its force constants by perturbation theory, at 500 eV and the k-point (¼, ¼, ¼). They were interpolated to 4×4×4 wavevectors. The long-ranged forces of the Born charges are left out in this cell, where the filled and empty levels at that k-point, which may be a defect's, lie within 0.5 eV, and the levels there are smeared by 0.05 eV. A mode's diffusivity sums its couplings to the others by the heat flux, and we gave that sum's delta function a Gaussian's standard deviation of 1.2 meV, which is four spacings of the lower half of the modes. The modes have Bose–Einstein statistics, and the structure is frozen at every temperature. Anharmonicity, the long free paths of sound waves, any electrons' heat and a film's interfaces are left out.", "known_error": "It failed its check, and can read far too low. For 17 films of silicon nitride, silicon and carbon at room temperature, it gave a median 0.7 of the measured value, and 0.4 to 1.0 for eight in ten. It told them apart no better than one constant does. Hydrogenated silicon came out at a third of the measured value, and a bulk diamond-like carbon at under a tenth. Three carbon films read 0.8 to 1.5 at room temperature, and 0.4 to 0.9 at 100 K.", "cautions": ["Some of these results are doubtful; see the notes after them."], "at_300_k_w_per_m_k": 0.701, "along_x_y_and_z_at_300_k_w_per_m_k": [0.735, 0.71, 0.658], "by_temperature_w_per_m_k": {"100 K": 0.41, "150 K": 0.546, "200 K": 0.625, "250 K": 0.672, "300 K": 0.701, "400 K": 0.734, "500 K": 0.751, "600 K": 0.76}, "notes_on_the_results": {"cautions": ["In this cell, halving or doubling the Gaussian changes the value at 300 K by 12%.", "In this cell, halving or doubling the Gaussian changes the value at 100 K by 21%."]}}, "run_times": ["r²SCAN+rVV10 relaxation, perturbation theory and Allen–Feldman sums in our DFT code (100 atoms): 511 s on 16 vCPUs (AMD EPYC)."]}